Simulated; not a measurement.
{"material": "amorphous Si₆₉Mg₂₃B₈ oxynitride with 5% N", "nominal_atomic_percent": {"B": 2.98, "Mg": 8.56, "N": 3.14, "O": 59.66, "Si": 25.67}, "how_its_cells_were_made": "The learned potential PET-MAD-S 1.6 cooled 6 melts of about 99 atoms (starting temperature 3800 to 4300 K) at 110 to 120 K/ps, with its pressure corrected to DFT's, to 45% of their starting temperature, and then to 300 K in a few ps. VASP, in r²SCAN+rVV10 without spin, then relaxed each glass's atoms and volume at 0 K. Springs kept the hot anions from pairing. So fast a quench leaves more disorder than a real glass has, and the composition may really crystallise or unmix.", "cell": "Number 4 of 6. One cell's values scatter about the glass's.", "atoms_in_the_cell": {"B": 3, "Mg": 8, "N": 3, "O": 58, "Si": 25}, "structure": {"method": "A learned potential's quench, last relaxed in r²SCAN+rVV10 by our DFT code.", "cubic_cell_side_angstrom": 11.026, "positions_angstrom": {"B": [[10.54, 3.57, 6.74], [6.99, 7.87, 1.66], [10.16, 7.36, 5.24]], "Mg": [[7.29, 8.51, 9.65], [4.88, 4.1, 1.16], [5.55, 3.44, 8.93], [4.99, 0.06, 9.98], [4.48, 7.09, 5.14], [10.18, 3.28, 2.48], [1.99, 2.91, 1.97], [2.2, 6.13, 2.38]], "N": [[1.92, 3.47, 9.79], [6.69, 3.66, 4.35], [5.82, 8.66, 2.23]], "O": [[3.14, 9.19, 2.37], [6.81, 10.4, 9.66], [3.29, 4.09, 7.66], [5.08, 0.07, 1.19], [3.88, 7.38, 0.74], [0.98, 5.32, 3.5], [0.68, 9.99, 2.83], [2.51, 0.66, 2.21], [2.67, 10.48, 4.61], [3.29, 0.76, 10.65], [9.86, 7.1, 3.95], [3.88, 6.84, 3.26], [9.77, 0.45, 1.91], [7.32, 5.78, 6.12], [10.47, 7.22, 10.02], [4.87, 5.14, 5.82], [0.28, 3.16, 0.91], [10.82, 1.84, 9.69], [9.05, 5.94, 8.15], [0.94, 10.59, 8.72], [2.56, 6.15, 9.9], [6.63, 4.37, 1.67], [8.03, 1.38, 8.35], [7.36, 10.93, 2.37], [5.13, 10.85, 3.77], [4.61, 8.9, 5.51], [6.6, 3.41, 7.06], [3.63, 10.38, 8.35], [2.46, 3.95, 5.21], [4.49, 4.33, 10.27], [7.45, 3.68, 9.37], [10.12, 8.89, 1.08], [8.32, 2.45, 2.42], [0.63, 3.28, 7.48], [10.53, 4.57, 9.81], [1.28, 7.34, 0.88], [5.02, 1.54, 8.62], [9.21, 7.59, 6.18], [4.48, 0.52, 6.17], [2.74, 4.73, 1.09], [7.64, 7.1, 2.62], [8.87, 4.74, 3.06], [7.33, 7.92, 0.4], [2.74, 6.36, 6.29], [7.96, 1.22, 0.08], [2.55, 1.62, 7.62], [9.47, 10.65, 9.65], [7.19, 7.75, 7.94], [0.76, 2.77, 3.53], [3.95, 2.51, 1.62], [1.94, 8.51, 7.5], [10.75, 4.17, 5.52], [0.57, 10.83, 0.23], [9.96, 6.33, 1.44], [2.46, 8.82, 10.04], [0.47, 7.47, 5.58], [0.62, 6.19, 7.92], [9.29, 3.34, 7.19]], "Si": [[3.71, 1.01, 1.11], [9.05, 6.35, 2.79], [5.86, 10.35, 2.44], [2.22, 9.61, 8.64], [8.27, 1.01, 1.65], [2.56, 7.46, 10.84], [8.12, 6.8, 7.11], [2.07, 3.06, 8.14], [7.95, 3.0, 8.05], [4.26, 8.02, 2.22], [3.33, 4.82, 6.23], [10.8, 10.3, 1.53], [7.41, 3.84, 2.92], [10.41, 5.95, 8.97], [1.38, 7.15, 6.86], [8.03, 0.44, 9.66], [3.96, 0.84, 7.65], [10.66, 7.46, 0.58], [0.3, 3.26, 10.34], [6.49, 4.41, 5.75], [0.98, 4.07, 4.46], [2.24, 10.34, 3.07], [10.98, 0.23, 9.82], [2.94, 4.65, 10.48], [4.26, 10.37, 5.07]]}}, "density": {"method": "The volume that VASP's r²SCAN+rVV10 gave after the learned potential's quench.", "known_error": "It was 4% from the measured density (root mean square) in 45 oxide glasses and dense films.", "g_per_cm3": 2.35}, "thermal_conductivity": {"method": "Calculated by the harmonic theory of Allen and Feldman, in r²SCAN+rVV10 without spin, by our plane-wave PAW DFT code. That relaxed the cell's atoms again at its volume, to 0.003 eV/Å, and found its force constants by perturbation theory, at 500 eV and Γ. They were interpolated to 4×4×4 wavevectors, with the long-ranged forces of the Born charges. A mode's diffusivity sums its couplings to the others by the heat flux, and we gave that sum's delta function a Gaussian's standard deviation of 1.6 meV, which is four spacings of the lower half of the modes. The modes have Bose–Einstein statistics, and the structure is frozen at every temperature. Anharmonicity, the long free paths of sound waves, any electrons' heat and a film's interfaces are left out.", "known_error": "It usually reads low, and it failed its check on films. For about 55 bulk oxide glasses at room temperature, it gave a median 0.8 of the measured value, and 0.65 to 1.1 for eight in ten. About a quarter of those were measured as diffusivities, which we multiplied by our own heat capacities. For 19 oxide and nitride films the median was 0.8 too, but that range was 0.5 to 1.6, and it predicted the changes between one laboratory's films no better than assuming none. In–Zn and In–Ga–Zn oxides read 0.45 to 0.75, and no oxide of Hf or Zr could be checked. Other temperatures are nearly unchecked, and the cold values can be much lower still, as Si₃N₄'s was at 100 K.", "at_300_k_w_per_m_k": 0.904, "along_x_y_and_z_at_300_k_w_per_m_k": [0.962, 0.863, 0.886], "by_temperature_w_per_m_k": {"100 K": 0.43, "150 K": 0.614, "200 K": 0.743, "250 K": 0.835, "300 K": 0.904, "400 K": 0.995, "500 K": 1.05, "600 K": 1.09}}, "dielectric_response": {"method": "Perturbation theory in r²SCAN+rVV10 by our DFT code, on a shifted 2×2×2 mesh, with the ions' part from the harmonic modes at Γ. One soft mode can dominate that part in a cell.", "known_error": "These weren't themselves checked against measurements. In 356 oxide cells both constants were a median 2% above those of a method in VASP, whose static constant erred by about 25% against measured oxides. That one was 1.6 to 1.8 times too high for five of nine films with much La or Zr, and only 0.4 to 0.6 of the four highest measured constants, those of Nb₂O₅, SrTa₂O₆, LaLuO₃ and a bismuth borate.", "electronic_dielectric_constant": 2.32, "static_dielectric_constant": 5.25, "mean_born_charges_e": {"B": 2.31, "Mg": 1.97, "N": -1.94, "O": -1.66, "Si": 3.16}}, "run_times": ["r²SCAN+rVV10 relaxation, perturbation theory with a field and Allen–Feldman sums in our DFT code (97 atoms): 366 s on 16 vCPUs (AMD EPYC)."]}